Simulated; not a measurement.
{"formula": "BaFe3As3", "space_group": "P2_1/m", "property": "Bader charges", "method": {"name": "r²SCAN, with Bader's analysis of the density", "program": "our DFT code", "known_error": "In our tests on over 100 crystals, our DFT code's and VASP's mean charges of an element differed by 0.01 e in the median, and by about 0.3 e at most, in perchlorates, where our DFT code's match a calculation with all the electrons."}, "notes": ["Sites are numbered by element in the order of the structure's list, and are given only where an element's atoms differ by 0.05 e or more.", "A Bader charge is not an oxidation state: in a salt it's usually smaller, and in an alloy it also counts how the atoms share the space.", "Our own script averages the atoms' charges, and gives any maximum of the density on a bond between two like atoms of a non-metal or metalloid to those atoms.", "Electrons between the atoms, as in an electride, count as an atom's unless the density has a maximum there.", "The remaining notes are on the crystal's structure and ground state.", "r²SCAN puts the magnetic metals Cr, Fe and Co too low in energy beside many of their compounds, so one that has been made can seem unstable, most of all where that element is among its competing phases.", "r²SCAN can give a metal moments that are too large, or that the real one lacks, and can choose the wrong order."], "caution": "The crystal's structure or ground state is in some doubt; see the notes after the results.", "structure": {"cell": {"a": 8.745, "b": 4.277, "c": 8.906, "beta": 118.91}, "sites": [["Ba", "2e", 0.1732, 0.25, 0.3276], ["Fe", "2e", 0.3872, 0.25, 0.0283], ["Fe", "2e", 0.4641, 0.25, 0.7927], ["Fe", "2e", 0.7089, 0.25, 0.1658], ["As", "2e", 0.155, 0.25, 0.7198], ["As", "2e", 0.5698, 0.25, 0.3493], ["As", "2e", 0.7756, 0.25, 0.9407]], "relaxed_in": "r²SCAN", "starting_structure": "a calculated one from the Alexandria database"}, "values": {"mean_charges_e": {"Ba": 1.36, "Fe": 0.39, "As": -0.85}, "charges_of_unlike_sites_e": {"As1": -0.82, "As2": -0.88, "As3": -0.83}, "mean_basin_volumes_Å3": {"Ba": 27.2, "Fe": 11.7, "As": 27.8}}, "ground_state": {"method": "r²SCAN", "program": "our DFT code", "energy_above_hull_meV_per_atom": 44, "magnetic_order": "ferromagnetic", "kind_of_order_is_decided_in_this_method": false}, "notes_on_the_results": {"notes": ["The remaining notes are on the crystal's structure and ground state.", "The crystal's relaxation began in space group P6_3/m with 14 atoms in the primitive cell, and didn't keep that symmetry.", "The magnetic order is undecided, since an order that lay near or below parallel spins in rougher runs has no final run on this structure."]}, "run_times": {"this_property": ["Our DFT code, r²SCAN single point with Bader charges (14 atoms, 432 k-points, spin-polarised): 3.0 min on 16 vCPUs (AMD EPYC)."]}}